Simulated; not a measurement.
{"formula": "Y2Pt6Ge", "space_group": "C2/m", "property": "relaxed structure and formation energy", "method": {"name": "r²SCAN", "program": "our DFT code", "known_error": "On alloys and other crystals with few anions or none in our tests, it missed measured formation enthalpies by 0.05 eV per atom and volumes by 1.5% on average. Its competing phases and elements may have used any of our builds. Put on one zero, their energies agreed within 0.13 meV per atom in nine of ten, but about one magnetic run in fifty ended in another state."}, "notes": ["A learned potential took the relaxation's first steps, and DFT finished it. No distortion of lower symmetry was looked for, except any that an order of spins or orbitals brings, so the crystal may be unstable against one.", "The values with spin–orbit coupling rest on a further run, with no atom moved. All the others leave it out. In our tests on six compounds, our DFT code and VASP differed by 0.01 eV per atom on average in the coupling's effect on the formation energy.", "The hull is built from a list of measured and predicted phases of these elements, in the same method. Most of those were relaxed by a learned potential and then loosely by DFT, which in a few left the potential's cell as it was.", "In our tests the cohesive energies of 22 transition metals missed by 0.4 eV per atom on average, and a compound carries its elements' errors in proportion.", "The states at the Fermi level are averaged over about 0.1 eV.", "A label such as Pt1 counts that element's sites, in the structure's order.", "The formation energy is relative to hcp Y (ferromagnetic in r²SCAN, unlike the real metal; the moments lower that metal by about 40 meV per Y atom), fcc Pt and diamond Ge."], "structure": {"cell": {"a": 9.634, "b": 5.596, "c": 6.191, "beta": 103.77}, "sites": [["Y", "4i", 0.3552, 0, 0.141], ["Pt", "4i", 0.1241, 0, 0.6981], ["Pt", "8j", 0.1332, 0.2567, 0.3112], ["Ge", "2a", 0, 0, 0]], "relaxed_in": "r²SCAN", "before_relaxation": {"source": "a calculated one from the Alexandria database", "space_group": "C2/m", "cell": {"a": 9.711, "b": 5.647, "c": 6.228, "beta": 103.82}, "sites": [["Y", "4i", 0.3545, 0, 0.1415], ["Pt", "4i", 0.1242, 0, 0.6979], ["Pt", "8j", 0.1328, 0.2579, 0.3114], ["Ge", "2a", 0, 0, 0]]}}, "values": {"formation_energy_eV_per_atom": -1.033, "energy_above_hull_meV_per_atom": 8, "cohesive_energy_eV_per_atom": 6.17, "band_gap_eV": 0.0, "states_at_fermi_level_per_eV_per_atom": 0.36, "unenhanced_sommerfeld_coefficient_mJ_per_K2_per_mol_of_atoms": 0.85, "density_g_per_cm3": 14.56, "volume_Å3_per_atom": 18.01, "magnetic_order": "none", "formation_energy_with_spin_orbit_eV_per_atom": -0.996, "band_gap_with_spin_orbit_eV": 0.0, "states_at_fermi_level_with_spin_orbit_per_eV_per_atom": 0.36, "dimensions_of_bonding": 3, "is_polar": false, "nearest_neighbours_Å": {"Pt–Ge": 2.45, "Y–Pt": 2.96}, "neighbours": {"Y": "11 Pt (9 at 2.96 to 3.14 and 2 at 3.63 Å), 3 Ge (1 at 3.32 and 2 at 3.33 Å) and 3 Y (1 at 3.63 and 2 at 3.65 Å)", "Pt1": "1 Ge at 2.45 Å, 7 Pt at 2.72 to 2.99 Å and 3 Y (2 at 2.96 and 1 at 3.09 Å)", "Pt2": "1 Ge at 2.50 Å, 6 Pt at 2.72 to 2.87 Å and 4 Y (3 at 2.96 to 3.14 and 1 at 3.63 Å)", "Ge": "6 Pt (2 at 2.45 and 4 at 2.50 Å) and 6 Y (2 at 3.32 and 4 at 3.33 Å) [icosahedron]"}, "lowest_mixture_of_other_formulas": [{"formula": "Y3Pt7Ge2", "space_group": "Cmmm", "share_of_atoms": 0.444, "formation_energy_eV_per_atom": -1.098, "structure_is_by_analogy": true}, {"formula": "YPt3", "space_group": "Pm-3m", "share_of_atoms": 0.296, "formation_energy_eV_per_atom": -1.057, "structure_is_from": "the Materials Project"}, {"formula": "YPt5Ge", "space_group": "P4/mmm", "share_of_atoms": 0.259, "formation_energy_eV_per_atom": -0.842, "structure_is_by_analogy": true}], "energy_above_that_mixture_meV_per_atom": -14}, "notes_on_the_results": {"notes": ["The crystal lies 8 meV per atom above another structure of this formula, one built by analogy with a form of Ce₂Pt₆Ge, in space group P-3m1. That structure has a formation energy of −1.042 eV per atom and 17.9 Å³ per atom, and is listed with 9 atoms in its primitive cell. On its own mesh of k-points, that structure's gap is zero in r²SCAN.", "The relaxed crystal is itself among the listed phases, one from Alexandria.", "No lower state came from starting with parallel spins."]}, "run_times": {"relaxation_and_ground_state": ["The learned potential PET-MAD, first guess at the structure, which DFT may not use (9 atoms): 13 s on 4 vCPUs (AMD EPYC).", "Our DFT code, r²SCAN single point, 2 runs (9 atoms): 12 s (240 k-points, light settings) and 13 s (4×4×4 k-mesh, spin-polarised) on 4 vCPUs (AMD EPYC).", "Our DFT code, r²SCAN single point, 3 runs (9 atoms): from 8 s (240 k-points, spin-polarised, light settings) to 11 s (540 k-points) on 16 vCPUs (AMD EPYC), summing to 29 s.", "Our DFT code, r²SCAN relaxation (9 atoms, 245 k-points, 6 steps): 9 s on 16 vCPUs (AMD EPYC).", "Our DFT code, r²SCAN single point with band energies (9 atoms, 294 k-points, bands at 375 k-points): 15 s on 16 vCPUs (AMD EPYC).", "Our DFT code, r²SCAN single point with density of states (9 atoms, 135 k-points, 1,080-point k-mesh for the density of states): 12 s on 16 vCPUs (AMD EPYC).", "Our DFT code, r²SCAN+SOC single point with density of states (9 atoms, 135 k-points, 1,080-point k-mesh for the density of states): 31 s on 16 vCPUs (AMD EPYC).", "Together these used 28 vCPU-minutes."]}}